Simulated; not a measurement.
{"formula": "CsCrTe2O8", "space_group": "P-3", "property": "magnetic ground state among collinear orders", "method": {"name": "r²SCAN", "program": "dft", "known_error": "On insulators without a U in our tests, it told rightly whether a magnet has a net moment or is an antiferromagnet in 124 of 135, missed measured ordered moments by 0.4 μB on average, and gave an order to 9 of 22 that really have none. Its competing phases and elements may have used any of our builds. Put on one zero, their energies agreed within 0.13 meV per atom in nine of ten, but about one magnetic run in fifty ended in another state."}, "notes": ["The moments are spins alone, and a site's is that within a sphere whose radius is about 0.4 of its atom's shortest bond.", "The values with spin–orbit coupling rest on a further run, with no atom moved and the spins started along c. All the others leave it out.", "The nearest spins form triangles, whose three spins can't all be opposed. So a non-collinear order, which this search leaves out, may be lower."], "caution": "Some of these results are doubtful; see the notes after them.", "values": {"magnetic_order": "antiferromagnetic", "kind_of_order_is_decided_in_this_method": true, "net_moment_μB_per_formula_unit": 0.0, "site_moments_μB": {"Cr": [2.37, -2.37]}, "with_spin_orbit": {"sizes_of_spin_moments_μB": {"Cr": 2.37}}, "without_it_on_the_same_k_points": {"sizes_of_spin_moments_μB": {"Cr": 2.37}}, "list_of_orders": [{"order": "the ground state's order (spins opposed in 2/3 of the Cr–Cr pairs at 5.19 Å and all at 9.28 Å)", "energy_meV_per_magnetic_atom": -4.8}, {"order": "spins opposed in 2/3 of the Cr–Cr pairs at 5.19 Å and none at 9.28 Å", "energy_meV_per_magnetic_atom": -4.8}, {"order": "spins opposed in none of the Cr–Cr pairs at 5.19 Å and all at 9.28 Å", "energy_meV_per_magnetic_atom": 0.0}, {"order": "parallel spins", "energy_meV_per_magnetic_atom": 0}]}, "structure": {"cell": {"a": 5.188, "c": 9.282}, "sites": [["Cs", "1a", 0, 0, 0], ["Cr", "1b", 0, 0, 0.5], ["Te", "2d", "1/3", "2/3", 0.3172], ["O", "2d", "1/3", "2/3", 0.1237], ["O", "6g", 0.0134, 0.3125, 0.3752]], "relaxed_in": "r²SCAN", "starting_structure": "a calculated one from the Alexandria database"}, "ground_state": {"method": "r²SCAN", "program": "dft", "energy_above_hull_meV_per_atom": 177}, "notes_on_the_results": {"notes": ["By their coarse meshes of k-points, the list's energies can be several meV off.", "Spins are opposed in 2/3 of the Cr–Cr pairs at 5.19 Å. The spins form alternating (011) layers, 4.0 Å apart.", "This is the lowest state found from five collinear starts. The list's distances and energies, per Cr, are from rougher runs with fewer k-points, on the structure relaxed from parallel spins. With the full k-points, and relaxed only where that promised a gain, this state lies 4.8 meV per Cr below parallel spins. Relaxing this order promised next to no gain, so its structure is the one to which the parallel start relaxed. The list leaves out the state without moments, which lies at +2446.", "Without a U, the gap in r²SCAN of a compound with moments on an open d shell can be several times too narrow."]}}